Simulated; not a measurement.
{"formula": "Sr3Fe2O6", "space_group": "I4/mmm", "property": "magnetocrystalline anisotropy and orbital moments", "method": {"name": "r²SCAN with spin–orbit coupling, in the projected form, by second variation", "program": "dft", "known_error": "On insulators with first-row d³ or high-spin d⁵ ions in our tests, it missed the measured anisotropy by up to 0.35 meV per magnetic atom. On eight of those in the DFT code, second variation missed by up to 0.13 meV, which was half of that crystal's measured value, and gave the wrong sign for one with a tiny anisotropy. r²SCAN has no unique form for spins that can tilt. On 60 random magnets with small cells, in the DFT code but with older PAW data and coarser k-meshes, the spin–orbit part in its multicollinear form, which we trust less, differed from the projected form's by a median of 21%, and had the other sign for 6. In the projected form, second variation came within 10% of self-consistent runs for 56 of the 58 of those that had both."}, "notes": ["The anisotropy is for 0 K, and includes the dipolar energy. We haven't tested the orbital moments against measurements.", "An element's sites are numbered as they come in the structure.", "The remaining notes are on the crystal's structure and ground state.", "In our tests on oxides, the gap in r²SCAN with a U missed measured ones by 0.5 eV on average, and was about as often too wide as too narrow.", "r²SCAN+U can choose the wrong magnetic order, or give one to a crystal that really has none."], "caution": "Some of these results are doubtful; see the notes after them.", "values": {"anisotropy_constant_MJ_per_m3": -0.41, "anisotropy_energy_meV_per_magnetic_atom": -0.19, "easy_plane_at_right_angles_to": "c", "direction_is_clear_of_the_known_error": false, "orbital_moments_μB": {"spins along c": {"Fe": 0.017, "O1": -0.001}, "spins along [1 −1 0]": {"Fe": 0.018, "O1": 0.002}}}, "structure": {"cell": {"a": 3.899, "c": 20.02}, "sites": [["Sr", "2a", 0, 0, 0], ["Sr", "4e", 0, 0, 0.1805], ["Fe", "4e", 0, 0, 0.3977], ["O", "4e", 0, 0, 0.3033], ["O", "8g", 0, 0.5, 0.0843]], "relaxed_in": "r²SCAN+U (U = 2.5 eV on Fe)", "starting_structure": "a calculated one from the Materials Project"}, "ground_state": {"method": "r²SCAN+U", "program": "dft", "energy_above_hull_meV_per_atom": 0, "magnetic_order": "antiferromagnetic"}, "notes_on_the_results": {"notes": ["In the calculated order, spins are opposed in all of the Fe–Fe pairs at 3.90 Å and in all at 4.10 Å. The real crystal's pattern can be another.", "Spin–orbit coupling is added to the collinear state by second variation. In r²SCAN the spin moments within atomic spheres are Fe ±3.58, O1 ±0.21 μB. This calculation leaves out the U, so its moments and gap differ from the ground state's. Without spin–orbit coupling, and on a rough k-mesh, the gap is about 1.9 eV.", "The spins come out lying in the plane at right angles to c. Along c they cost 0.193 meV per magnetic atom more, so K = −0.41 MJ/m³. In our tests on insulators semilocal functionals have missed by as much as this K, so which direction is easiest is in some doubt. The order has less symmetry than the crystal, and this is for the domain whose spins are reversed by the shortest step along [1 −1 1] and kept by that along [111].", "In meV per magnetic atom, the energy along [1 −1 0] less that along c is made of −0.227 from spin–orbit coupling in second variation and +0.034 from the dipolar fields between the atoms (without a sample's shape). Half the change in each element's spin–orbit energy is Sr +0.000, Fe −0.223, O −0.005. That splits what two elements cause together equally between them, and would add up to the first part if second order were exact.", "Orbital moments are means over a site's atoms, projected on orthogonalised (Löwdin) atomic orbitals, in second variation, and positive where parallel to the atom's spin.", "The dipolar part is summed over the spin density of the run without spin–orbit coupling. It leaves out each atom's field on itself, taking an atom to be all the points that lie nearest to it. With touching spheres as the atoms, it would be +0.046 meV per magnetic atom, in place of +0.034.", "In its projected form, r²SCAN sees the spin density only along the direction that is being tested, so a tilt of the spins away from that direction has no exchange field.", "The finest k-mesh has 256 points, with a smearing of 0.05 eV. The directions are compared by their free energies at that smearing. The PAW data and the cutoff, of 594 eV, are the defaults of the DFT code.", "The remaining notes are on the crystal's structure and ground state.", "Learned potentials relaxed some other structures of this formula and put them higher, and DFT didn't calculate them, so one may still be lower."]}, "run_times": {"this_property": ["r²SCAN single point (22 atoms, 32 k-points, spin-polarised): 23 s on 4 vCPUs (Intel Xeon).", "NumPy and SciPy, dipolar sum over the spin density: 19 s on 4 vCPUs (Intel Xeon).", "r²SCAN single point with force-theorem magnetic anisotropy, continued from the converged state, 2 runs (22 atoms, 32 k-points, spin-polarised): 1.8 min and 4.8 min (256-point k-mesh for the non-self-consistent bands) on 4 vCPUs (Intel Xeon).", "Together these used 29 vCPU-minutes."]}}